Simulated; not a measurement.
{"formula": "Ba2Cu2CoAmO7", "space_group": "Pmmm", "property": "band gap", "method": {"name": "HSE06, without phonons or spin–orbit coupling", "program": "dft"}, "notes": ["HSE06 exaggerates a metal's splitting of the spins, and can make a half-metal of one that really has no such gap, or no moments.", "The calculation keeps the crystal's symmetry, so it could miss a gap that needs orbitals or charges to order, or atoms to pair.", "The remaining notes are on the crystal's structure and ground state.", "Nearly all the compounds of Am from which the hull is built are copies of like elements' compounds, so a missing competing phase is likelier than usual.", "r²SCAN binds monovalent Cu in oxides too weakly against divalent Cu and the metal, by about 0.1 eV for each Cu atom in our test against measurement. So it makes Cu₂O unstable against CuO and Cu, though the real one is stable.", "A partly filled 5f shell has several states in r²SCAN, and a calculation can end in one that is up to 0.1 eV per atom above the lowest, with another gap and another ranking of the magnetic orders. In our tests against measurement, r²SCAN bound trivalent americium too weakly, by about 0.8 eV for each Am atom, and tetravalent by 0.4. So it can make americium divalent where it really isn't.", "The ground state's moments on americium are the spins alone, without the orbital moments that spin–orbit coupling brings. In trivalent americium, the usual kind, the orbital moment cancels the spin, so americium may really have no moment.", "r²SCAN puts the filled 5f levels of americium too high and the empty ones too low, which can close a gap, and then makes its magnetic order unreliable.", "r²SCAN+U can choose the wrong magnetic order, or give one to a crystal that really has none."], "caution": "Some of these results are doubtful; see the notes after them.", "values": {"band_gap_eV": 0.0, "gap_of_one_spin_eV": 2.35, "sizes_of_the_largest_moments_within_atomic_spheres_μB": {"Am": 5.32, "Co": 2.03, "Cu": 0.74, "O": 0.19}}, "structure": {"cell": {"a": 3.836, "b": 3.929, "c": 11.687}, "sites": [["Ba", "2q", 0, 0, 0.1814], ["Cu", "2t", 0.5, 0.5, 0.3572], ["Co", "1f", 0.5, 0.5, 0], ["Am", "1c", 0, 0, 0.5], ["O", "1b", 0.5, 0, 0], ["O", "2r", 0, 0.5, 0.376], ["O", "2s", 0.5, 0, 0.377], ["O", "2t", 0.5, 0.5, 0.1566]], "relaxed_in": "r²SCAN+U (U = 2.3 eV on Co)", "starting_structure": "a guess, made by putting other elements into another crystal's structure, with its cell estimated from like compounds, by learned potentials and a fit to DFT's volumes"}, "ground_state": {"method": "r²SCAN+U", "program": "dft", "energy_above_hull_meV_per_atom": 47, "band_gap_eV": 0.0, "band_gap_with_spin_orbit_eV": 0.0, "magnetic_order": "ferromagnetic", "kind_of_order_is_decided_in_this_method": false}, "notes_on_the_results": {"notes": ["It is a half-metal in HSE06: the minority spin has a gap of 2.35 eV, with the Fermi level about 0.2 eV above the gap's lower edge.", "In r²SCAN+U it isn't a half-metal.", "HSE06's run for the gap ends with other moments than the ground state's: the net moment per formula unit goes from 7.38 to 6.00 μB and some moments are opposed to the others.", "The remaining notes are on the crystal's structure and ground state.", "One compound that might be among its lowest competing phases, Cu₅Co₁₉O₃₂ (structure by analogy, space group R3m, with 56 atoms in its primitive cell), went uncalculated, so the energy above the hull may be too low.", "The magnetic order is undecided, since the lowest states are too close to rank with confidence.", "The crystal comes out as a metal with its U, which suits insulators: a U favours moments, and an order of charges or orbitals that would open a gap can be missed."], "on_the_method": {"known_error": "In our tests HSE06 and r²SCAN disagreed on which magnets are half-metals, as on Co₂MnSi and Co₂FeSi, and we have no test of one spin's gap against measurement."}}, "run_times": {"this_property": ["HSE06 single point with band energies, 4 runs (13 atoms, 96 k-points, bands at 11 k-points, spin-polarised): 23 to 71 min each on 16 vCPUs (Intel Xeon), summing to 3.1 h.", "PBEsol+U single point, 4 runs (13 atoms, 18 k-points, spin-polarised): 19 s to 1.7 min each on 4 vCPUs (Intel Xeon), summing to 2.8 min.", "PBEsol+U search for the lowest filling of the orbitals (13 atoms, 18 k-points, spin-polarised, light settings): 2.9 min on 4 vCPUs (Intel Xeon).", "Together these used 50 vCPU-hours."]}}